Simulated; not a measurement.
{"title": "Infrared bands before and after a step. First ligand exchange, on AlN(10-10), with one NH₂ on each top Al and one H on each top N: Hf(NMe₂)₄ binds at N–H and loses NMe₂ as HNMe₂", "sort": "first ligand exchange", "process": "Steps of this sort occur in a precursor's half-cycle of atomic layer deposition. These molecules and this surface are one of many combinations that were calculated for comparison, and need not be a working process.", "equation": "N–H* + Hf(NMe₂)₄ → N–Hf(NMe₂)₃* + HNMe₂", "notation": "A star marks what is bound to the surface. NMe₂ is dimethylamido.", "surface": "AlN(10-10), with one NH₂ on each top Al and one H on each top N", "molecules": ["Hf(NMe₂)₄, tetrakis(dimethylamido)hafnium (TDMAH)", "HNMe₂, dimethylamine"], "series": [{"series": "on several surfaces: Hf(NMe₂)₄ binds at X–H and loses NMe₂ as HNMe₂", "what_changes": "the surface", "here": "AlN(10-10), with one NH₂ on each top Al and one H on each top N"}, {"series": "on AlN(10-10), with one NH₂ on each top Al and one H on each top N: M(NMe₂)₄ binds at N–H and loses NMe₂ as HNMe₂", "what_changes": "the central atom M", "here": "Hf"}, {"series": "on AlN(10-10), with one NH₂ on each top Al and one H on each top N: HfL₄ binds at N–H and loses L as HL", "what_changes": "the ligand L", "here": "NMe₂"}], "method": {"structures": "The slab was cut from the bulk crystal, with 4 bilayers and the same ending on its back. That and the lowest 2 bilayers are held. The best arrangements from annealing with the learned potential PET-MAD-S were at most 0.01 eV lower in DFT. The cell has r²SCAN+rVV10's own lattice constants. A learned potential (or in a few steps a rule) proposed the step's product, and r²SCAN+rVV10 in our DFT code relaxed it and the surface before the step. Lower forms may exist. The periodic cell is 10.56 by 9.95 Å at 118°, with about 10 Å of vacuum along z. For this record each method relaxed all but the 72 held atoms again, in that same cell, by our quasi-Newton optimiser on VASP's forces, to 0.015 eV/Å unless a doubt says otherwise.", "dft": "Plane-wave PAW DFT in VASP 6.6.1, with a cutoff of 520 eV, the Γ point alone, Gaussian smearing of 0.01 eV, a dipole correction, and no spin unless a note says so. A value is r²SCAN+rVV10's unless it names another method.", "vibrations": "Each method's force constants are from central differences of its forces, at ±0.03 Å, or ±0.015 Å for an H on C, N, O, F or another H. Only the atoms whose positions are listed move: the added and the reacting groups, some other groups whose bond to H the step stretches, shortens or turns, and some of the atoms that hold them. The others are held in place, and atoms that a translation of the slab relates share their constants.", "bands": "A band gathers nearby modes with one assignment, and gives their summed intensity and their mean wavenumber, weighted by the intensities of r²SCAN+rVV10's modes. Another method's modes, and those with every moving H replaced by D, are matched by overlap, and left out where that is poor. Modes under 300 cm⁻¹ aren't given, nor the slab's own, nor most that are dark because like groups move out of phase. A band's coupling is the kinetic energy that the held neighbours would have as free masses, as a share of its own. It's stated from 4%, where the band is less sure, and the band is left out from 8%, or from 30% for a ligand's own motion. Some that are given still lie among the slab's own phonons, and would mix with them.", "assignments": "Our code makes the assignments, by each bond's share of the potential energy and the bends' kinetic energies. Shares are rough for bends, and for bonds in a ring or a bridge, so a name with a share under half is unsure too. “On” lists a group's bonded neighbours, and a dash says nothing of a bond's order. Symmetric and antisymmetric compare a bridge's bonds to like atoms, and otherwise the like bonds of the atom that is named first. A skeletal bend changes the directions of the named atom's bonds to heavy atoms. Its share is scaled down above 1100 cm⁻¹, where such motion is mostly recoil. A group is called hydrogen-bonded if its H points towards a C, N, O or F within 2.2 Å, and weakly so within 2.6 Å. Those limits are 2.3 and 2.9 Å for a heavier chalcogen or halogen, and 1.8 and 2.05 Å for a hydride. A force constant is the Cartesian one between the bond's two atoms, along the bond, and not a valence one.", "intensities": "An intensity is the usual double-harmonic one, per mole of cells, for only the named directions of the field. The normal one is from the slope of the whole cell's dipole, so it includes the slab's screening, and is that for a field in the vacuum. That slope is found from the forces in fields of ±0.1 V/Å. The in-plane one sums both directions, from PBEsol's Born charges by perturbation theory, with no dipole correction. These are rough on so few k-points, and what their sum misses zero by is taken off the slab's own heavy atoms. ", "anharmonicity": "“With anharmonicity” is an estimate for stretches of H, which takes each bond as a Morse oscillator whose exponent is from DFT's forces at ±0.06 Å, with one exponent for all of a carbon's H. It's rough for hydrogen-bonded groups."}, "known_errors": ["Against 31 measured bands of groups on semiconductors, r²SCAN+rVV10's wavenumbers (with anharmonicity for stretches of H, and otherwise harmonic) are a median 0.6% off, or 12 cm⁻¹, with 12 too high. 30 are within 6%, and the worst is 7% off. Of 23 differences of 20 cm⁻¹ or more between like bands, 23 have the right sign, and their median error is 30%. That passed our marks, which were a median of 2.5%, nine in ten within 6%, four signs in five, and differences to 50%.", "Intensities weren't checked on surfaces. In 21 measured bands of 8 small gases, r²SCAN+rVV10's are a median 18% off, and lie between 0.7 and 1.6 times the measured ones, which are themselves unsure by 10 to 20%.", "On 10 structures, letting one more shell of atoms move moved the bands above 1200 cm⁻¹ by a median of under 0.1% (at most 0.9%), and moved or split the lower ones by a median 0.7% (at most 7.4%). The former's intensities of over 10 km/mol changed by a median of under 1% (at most 87%).", "On 10 structures, a cutoff of 800 eV with finer grids (or on a metal a finer k-mesh and semicore shells) moved the bands above 1200 cm⁻¹ by a median 0.4% (at most 0.9%), and moved or split the lower ones by a median 0.2% (at most 2.1%). The former's intensities of over 10 km/mol changed by a median 3% (at most 25%).", "Wavenumbers are unscaled, and are for this one structure at rest, with its periodic images moving in phase. Overtones, Fermi resonances, line widths, temperature, other conformers and sites, and coupling to groups that are held are all left out."], "doubts": ["Some of these results are doubtful; see the notes after them."], "before_the_step": {"moving_atoms": "Al₄N₄H₈", "modes_given": "20 of 48", "bands": [{"assignment": "antisymmetric N–H stretch of weakly hydrogen-bonded NH₂ on Al", "at": "N97 N103 N109 N112", "modes": 4, "harmonic_per_cm": {"r²SCAN+rVV10": 3554, "rev-vdW-DF2": 3444, "PBEsol": 3467}, "with_anharmonicity_per_cm": 3395, "harmonic_with_D_per_cm": 2613, "normal_intensity_km_per_mol": {"r²SCAN+rVV10": 1.2, "rev-vdW-DF2": 1.3, "PBEsol": 3.1}, "bond_Å": {"r²SCAN+rVV10": 1.013, "rev-vdW-DF2": 1.023, "PBEsol": 1.024}, "force_constant_eV_per_Å2": 41.3}, {"assignment": "symmetric N–H stretch of weakly hydrogen-bonded NH₂ on Al", "at": "N97 N103 N109 N112", "modes": 4, "harmonic_per_cm": {"r²SCAN+rVV10": 3446, "rev-vdW-DF2": 3330, "PBEsol": 3308}, "range_per_cm": [3446, 3457], "with_anharmonicity_per_cm": 3281, "harmonic_with_D_per_cm": 2497, "normal_intensity_km_per_mol": {"r²SCAN+rVV10": 1.0, "rev-vdW-DF2": 0.8, "PBEsol": 0.5}, "bond_Å": {"r²SCAN+rVV10": 1.015, "rev-vdW-DF2": 1.025, "PBEsol": 1.029}, "force_constant_eV_per_Å2": 40.4, "hydrogen_bond": "2.23 Å from H to N"}, {"assignment": "scissor of NH₂ on Al", "at": "N97 N103 N109 N112", "modes": 4, "harmonic_per_cm": {"r²SCAN+rVV10": 1559, "rev-vdW-DF2": 1520, "PBEsol": 1493}, "range_per_cm": [1558, 1586], "harmonic_with_D_per_cm": 1153}, {"assignment": "rock of NH₂ on Al", "at": "N97 N103 N109 N112", "share_percent": 59, "mixed_with": "Al–N stretch of NH₂ on Al (20%)", "coupling_percent": 4, "modes": 4, "harmonic_per_cm": {"r²SCAN+rVV10": 732, "rev-vdW-DF2": 727, "PBEsol": 731}, "range_per_cm": [728, 755], "by_field_per_cm": {"normal": 743, "in_plane": 731}}, {"assignment": "Al–N stretch of NH₂ on Al", "at": "N97 N103 N109 N112", "share_percent": 70, "mixed_with": "motion of the slab's own bonds (14%); rock of NH₂ on Al (13%)", "modes": 4, "harmonic_per_cm": {"r²SCAN+rVV10": 729, "rev-vdW-DF2": 708, "PBEsol": 707}, "range_per_cm": [710, 754], "by_field_per_cm": {"normal": 753, "in_plane": 723}, "harmonic_with_D_per_cm": 703, "bond_Å": {"r²SCAN+rVV10": 1.829, "rev-vdW-DF2": 1.844, "PBEsol": 1.843}, "force_constant_eV_per_Å2": 15.4}], "strongest_left_out_for_their_coupling": ["wag of NH₂ on Al", "torsion of NH₂ on Al"], "agreement": "rev-vdW-DF2's wavenumbers lie a mean 2.5% below r²SCAN+rVV10's, and it agrees on the order of 1 of 1 pair of bands 20 to 200 cm⁻¹ apart. PBEsol's wavenumbers lie a mean 2.8% below r²SCAN+rVV10's, and it agrees on the order of 1 of 1 pair of bands 20 to 200 cm⁻¹ apart.", "positions_Å": "Al85 -2.12 7.30 16.29; Al87 0.61 8.76 16.29; Al89 3.35 10.23 16.29; Al90 -4.86 5.84 16.29; N97 -1.74 6.81 18.01; H98 -0.78 6.95 18.30; H99 -2.34 7.09 18.78; N103 1.00 8.27 18.01; H104 1.96 8.41 18.30; H105 0.40 8.55 18.78; N109 3.74 9.74 18.01; H110 4.70 9.87 18.30; H111 3.14 10.01 18.78; N112 -4.48 5.35 18.01; H113 -3.51 5.49 18.30; H114 -5.07 5.62 18.78"}, "after_the_step": {"moving_atoms": "Al₄HfC₆H₂₅N₇", "modes_given": "78 of 129", "bands": [{"assignment": "antisymmetric N–H stretch of weakly hydrogen-bonded NH₂ on Al", "at": "N97", "modes": 1, "harmonic_per_cm": {"r²SCAN+rVV10": 3561, "rev-vdW-DF2": 3455, "PBEsol": 3453}, "with_anharmonicity_per_cm": 3401, "harmonic_with_D_per_cm": 2619, "normal_intensity_km_per_mol": {"r²SCAN+rVV10": 0.2, "rev-vdW-DF2": 0.2, "PBEsol": 0.0}, "bond_Å": {"r²SCAN+rVV10": 1.013, "rev-vdW-DF2": 1.023, "PBEsol": 1.025}, "force_constant_eV_per_Å2": 41.2, "hydrogen_bond": "2.47 Å from H to N"}, {"assignment": "antisymmetric N–H stretch of hydrogen-bonded NH₂ on Al", "at": "N112", "modes": 1, "harmonic_per_cm": {"r²SCAN+rVV10": 3544, "rev-vdW-DF2": 3428, "PBEsol": 3424}, "with_anharmonicity_per_cm": 3384, "harmonic_with_D_per_cm": 2604, "bond_Å": {"r²SCAN+rVV10": 1.014, "rev-vdW-DF2": 1.024, "PBEsol": 1.027}, "force_constant_eV_per_Å2": 40.8, "hydrogen_bond": "2.60 Å from H to C"}, {"assignment": "symmetric N–H stretch of weakly hydrogen-bonded NH₂ on Al", "at": "N97", "modes": 1, "harmonic_per_cm": {"r²SCAN+rVV10": 3479, "rev-vdW-DF2": 3379, "PBEsol": 3374}, "with_anharmonicity_per_cm": 3319, "harmonic_with_D_per_cm": 2518, "bond_Å": {"r²SCAN+rVV10": 1.013, "rev-vdW-DF2": 1.023, "PBEsol": 1.025}, "force_constant_eV_per_Å2": 41.2, "hydrogen_bond": "2.47 Å from H to N"}, {"assignment": "antisymmetric N–H stretch of weakly hydrogen-bonded NH₂ on Al and Hf", "at": "N109", "modes": 1, "harmonic_per_cm": {"r²SCAN+rVV10": 3448, "rev-vdW-DF2": 3321, "PBEsol": 3332}, "with_anharmonicity_per_cm": 3287, "harmonic_with_D_per_cm": 2531, "normal_intensity_km_per_mol": {"r²SCAN+rVV10": 1.8, "rev-vdW-DF2": 1.5, "PBEsol": 2.7}, "bond_Å": {"r²SCAN+rVV10": 1.022, "rev-vdW-DF2": 1.033, "PBEsol": 1.034}, "force_constant_eV_per_Å2": 38.3, "hydrogen_bond": "2.41 Å from H to N"}, {"assignment": "symmetric N–H stretch of hydrogen-bonded NH₂ on Al", "at": "N112", "modes": 1, "harmonic_per_cm": {"r²SCAN+rVV10": 3434, "rev-vdW-DF2": 3316, "PBEsol": 3292}, "with_anharmonicity_per_cm": 3267, "harmonic_with_D_per_cm": 2488, "bond_Å": {"r²SCAN+rVV10": 1.016, "rev-vdW-DF2": 1.027, "PBEsol": 1.031}, "force_constant_eV_per_Å2": 39.8, "hydrogen_bond": "2.19 Å from H to N"}, {"assignment": "N–H stretch of weakly hydrogen-bonded NH on Al and Hf", "at": "N103", "modes": 1, "harmonic_per_cm": {"r²SCAN+rVV10": 3401, "rev-vdW-DF2": 3294, "PBEsol": 3305}, "with_anharmonicity_per_cm": 3241, "harmonic_with_D_per_cm": 2481, "normal_intensity_km_per_mol": {"r²SCAN+rVV10": 0.8, "rev-vdW-DF2": 0.9, "PBEsol": 0.4}, "bond_Å": {"r²SCAN+rVV10": 1.024, "rev-vdW-DF2": 1.033, "PBEsol": 1.035}, "force_constant_eV_per_Å2": 38.2, "hydrogen_bond": "2.54 Å from H to N"}, {"assignment": "symmetric N–H stretch of weakly hydrogen-bonded NH₂ on Al and Hf", "at": "N109", "modes": 1, "harmonic_per_cm": {"r²SCAN+rVV10": 3371, "rev-vdW-DF2": 3252, "PBEsol": 3241}, "with_anharmonicity_per_cm": 3205, "harmonic_with_D_per_cm": 2439, "normal_intensity_km_per_mol": {"r²SCAN+rVV10": 1.1, "rev-vdW-DF2": 0.4, "PBEsol": 0.2}, "bond_Å": {"r²SCAN+rVV10": 1.021, "rev-vdW-DF2": 1.033, "PBEsol": 1.035}, "force_constant_eV_per_Å2": 38.1, "hydrogen_bond": "2.32 Å from H to N"}, {"assignment": "C–H stretch of CH₃ on N", "at": "C155 C157 C175", "modes": 3, "harmonic_per_cm": {"r²SCAN+rVV10": 3088, "rev-vdW-DF2": 3011, "PBEsol": 3016}, "range_per_cm": [3080, 3102], "with_anharmonicity_per_cm": 2956, "harmonic_with_D_per_cm": 2281, "normal_intensity_km_per_mol": {"r²SCAN+rVV10": 3.6, "rev-vdW-DF2": 2.8, "PBEsol": 2.1}, "in_plane_intensity_km_per_mol": {"PBEsol": 41}, "bond_Å": {"r²SCAN+rVV10": 1.092, "rev-vdW-DF2": 1.1, "PBEsol": 1.103}, "force_constant_eV_per_Å2": 29.6}, {"assignment": "antisymmetric C–H stretch of CH₃ on N", "at": "C164 C166 C173", "modes": 3, "harmonic_per_cm": {"r²SCAN+rVV10": 3030, "rev-vdW-DF2": 2957, "PBEsol": 2973}, "range_per_cm": [3014, 3055], "by_field_per_cm": {"normal": 3019, "in_plane": 3038}, "with_anharmonicity_per_cm": 2899, "harmonic_with_D_per_cm": 2240, "normal_intensity_km_per_mol": {"r²SCAN+rVV10": 27, "rev-vdW-DF2": 21, "PBEsol": 19}, "in_plane_intensity_km_per_mol": {"PBEsol": 42}, "bond_Å": {"r²SCAN+rVV10": 1.097, "rev-vdW-DF2": 1.105, "PBEsol": 1.107}, "force_constant_eV_per_Å2": 28.4}, {"assignment": "C–H stretch of CH₃ on N", "at": "C164", "share_percent": 55, "mixed_with": "antisymmetric C–H stretch of CH₃ on N (45%)", "modes": 1, "harmonic_per_cm": {"r²SCAN+rVV10": 2954, "rev-vdW-DF2": 2868, "PBEsol": 2880}, "with_anharmonicity_per_cm": 2824, "harmonic_with_D_per_cm": 2178, "normal_intensity_km_per_mol": {"r²SCAN+rVV10": 78, "rev-vdW-DF2": 76, "PBEsol": 56}, "in_plane_intensity_km_per_mol": {"PBEsol": 27}, "bond_Å": {"r²SCAN+rVV10": 1.102, "rev-vdW-DF2": 1.111, "PBEsol": 1.113}, "force_constant_eV_per_Å2": 27.3}, {"assignment": "antisymmetric C–H stretch of CH₃ on N", "at": "C155 C157 C166 C173 C175", "mixed_with": "C–H stretch of CH₃ on N (14%)", "modes": 5, "harmonic_per_cm": {"r²SCAN+rVV10": 2929, "rev-vdW-DF2": 2840, "PBEsol": 2856}, "range_per_cm": [2917, 2962], "by_field_per_cm": {"normal": 2924, "in_plane": 2930}, "with_anharmonicity_per_cm": 2797, "harmonic_with_D_per_cm": 2166, "normal_intensity_km_per_mol": {"r²SCAN+rVV10": 63, "rev-vdW-DF2": 58, "PBEsol": 84}, "in_plane_intensity_km_per_mol": {"PBEsol": 230}, "bond_Å": {"r²SCAN+rVV10": 1.104, "rev-vdW-DF2": 1.114, "PBEsol": 1.116}, "force_constant_eV_per_Å2": 26.4}, {"assignment": "symmetric C–H stretch of CH₃ on N", "at": "C155 C157 C166 C173 C175", "modes": 5, "harmonic_per_cm": {"r²SCAN+rVV10": 2907, "rev-vdW-DF2": 2822, "PBEsol": 2819}, "range_per_cm": [2891, 2921], "by_field_per_cm": {"normal": 2914, "in_plane": 2907}, "with_anharmonicity_per_cm": 2774, "harmonic_with_D_per_cm": 2091, "normal_intensity_km_per_mol": {"r²SCAN+rVV10": 77, "rev-vdW-DF2": 72, "PBEsol": 25}, "in_plane_intensity_km_per_mol": {"PBEsol": 1000}, "bond_Å": {"r²SCAN+rVV10": 1.104, "rev-vdW-DF2": 1.114, "PBEsol": 1.116}, "force_constant_eV_per_Å2": 26.4}, {"assignment": "C–H stretch of CH₃ on N", "at": "C164", "modes": 1, "harmonic_per_cm": {"r²SCAN+rVV10": 2878, "rev-vdW-DF2": 2807, "PBEsol": 2843}, "with_anharmonicity_per_cm": 2747, "harmonic_with_D_per_cm": 2078, "normal_intensity_km_per_mol": {"r²SCAN+rVV10": 2.5, "rev-vdW-DF2": 0.1, "PBEsol": 23}, "in_plane_intensity_km_per_mol": {"PBEsol": 140}, "bond_Å": {"r²SCAN+rVV10": 1.108, "rev-vdW-DF2": 1.116, "PBEsol": 1.115}, "force_constant_eV_per_Å2": 25.7}, {"assignment": "scissor of NH₂ on Al and Hf", "at": "N109", "modes": 1, "harmonic_per_cm": {"r²SCAN+rVV10": 1576, "rev-vdW-DF2": 1540, "PBEsol": 1517}, "harmonic_with_D_per_cm": 1155, "normal_intensity_km_per_mol": {"r²SCAN+rVV10": 1.9, "rev-vdW-DF2": 1.2, "PBEsol": 0.8}}, {"assignment": "scissor of NH₂ on Al", "at": "N97 N112", "modes": 2, "harmonic_per_cm": {"r²SCAN+rVV10": 1566, "rev-vdW-DF2": 1528, "PBEsol": 1500}, "range_per_cm": [1558, 1571], "by_field_per_cm": {"normal": 1558, "in_plane": 1569}, "harmonic_with_D_per_cm": 1159}, {"assignment": "antisymmetric deformation of CH₃ on N", "at": "C155 C157 C164 C166 C173 C175", "modes": 12, "harmonic_per_cm": {"r²SCAN+rVV10": 1473, "rev-vdW-DF2": 1429, "PBEsol": 1408}, "range_per_cm": [1452, 1506], "by_field_per_cm": {"normal": 1479, "in_plane": 1472}, "harmonic_with_D_per_cm": 1062, "normal_intensity_km_per_mol": {"r²SCAN+rVV10": 13, "rev-vdW-DF2": 12, "PBEsol": 15}, "in_plane_intensity_km_per_mol": {"PBEsol": 89}}, {"assignment": "umbrella of CH₃ on N", "at": "C155 C157 C164 C166 C173 C175", "mixed_with": "antisymmetric deformation of CH₃ on N (9%)", "modes": 6, "harmonic_per_cm": {"r²SCAN+rVV10": 1433, "rev-vdW-DF2": 1394, "PBEsol": 1368}, "range_per_cm": [1411, 1449], "harmonic_with_D_per_cm": 1068, "normal_intensity_km_per_mol": {"r²SCAN+rVV10": 1.1, "rev-vdW-DF2": 1.1, "PBEsol": 0.3}, "in_plane_intensity_km_per_mol": {"PBEsol": 8.6}}, {"assignment": "rock of CH₃ on N", "at": "C155 C157 C164 C166 C173 C175", "share_percent": 71, "modes": 3, "harmonic_per_cm": {"r²SCAN+rVV10": 1260, "rev-vdW-DF2": 1221, "PBEsol": 1213}, "range_per_cm": [1246, 1275], "by_field_per_cm": {"normal": 1264, "in_plane": 1259}, "harmonic_with_D_per_cm": 1143, "normal_intensity_km_per_mol": {"r²SCAN+rVV10": 14, "rev-vdW-DF2": 12, "PBEsol": 14}, "in_plane_intensity_km_per_mol": {"PBEsol": 170}}, {"assignment": "antisymmetric N–C stretch of CH₃ on N", "at": "C164 C166 C173 C175", "modes": 2, "harmonic_per_cm": {"r²SCAN+rVV10": 1171, "rev-vdW-DF2": 1146, "PBEsol": 1176}, "range_per_cm": [1164, 1179], "by_field_per_cm": {"normal": 1164, "in_plane": 1172}, "harmonic_with_D_per_cm": 1169, "normal_intensity_km_per_mol": {"r²SCAN+rVV10": 17, "rev-vdW-DF2": 17, "PBEsol": 17}, "in_plane_intensity_km_per_mol": {"PBEsol": 81}, "bond_Å": {"r²SCAN+rVV10": 1.446, "rev-vdW-DF2": 1.451, "PBEsol": 1.443}, "force_constant_eV_per_Å2": 20.4}, {"assignment": "rock of CH₃ on N", "at": "C155 C157 C164 C166 C173 C175", "share_percent": 77, "modes": 3, "harmonic_per_cm": {"r²SCAN+rVV10": 1156, "rev-vdW-DF2": 1118, "PBEsol": 1122}, "range_per_cm": [1149, 1159], "harmonic_with_D_per_cm": 922, "normal_intensity_km_per_mol": {"r²SCAN+rVV10": 3.8, "rev-vdW-DF2": 5.7, "PBEsol": 6.8}, "in_plane_intensity_km_per_mol": {"PBEsol": 82}}, {"assignment": "antisymmetric N–C stretch of CH₃ on N", "at": "C155 C157", "share_percent": 47, "mixed_with": "rock of CH₃ on N (37%)", "modes": 1, "harmonic_per_cm": {"r²SCAN+rVV10": 1127, "rev-vdW-DF2": 1102}, "normal_intensity_km_per_mol": {"r²SCAN+rVV10": 1.1, "rev-vdW-DF2": 0.8}, "bond_Å": {"r²SCAN+rVV10": 1.454, "rev-vdW-DF2": 1.459, "PBEsol": 1.448}, "force_constant_eV_per_Å2": 19.3}, {"assignment": "rock of CH₃ on N", "at": "C155 C157 C164 C166 C173 C175", "mixed_with": "antisymmetric N–C stretch of CH₃ on N (11%)", "modes": 6, "harmonic_per_cm": {"r²SCAN+rVV10": 1085, "rev-vdW-DF2": 1053, "PBEsol": 1042}, "range_per_cm": [1070, 1107], "harmonic_with_D_per_cm": 832, "in_plane_intensity_km_per_mol": {"PBEsol": 6.0}}, {"assignment": "symmetric N–C stretch of CH₃ on N", "at": "C155 C157 C164 C166 C173 C175", "share_percent": 67, "modes": 3, "harmonic_per_cm": {"r²SCAN+rVV10": 968, "rev-vdW-DF2": 944, "PBEsol": 962}, "range_per_cm": [960, 990], "harmonic_with_D_per_cm": 833, "normal_intensity_km_per_mol": {"r²SCAN+rVV10": 46, "rev-vdW-DF2": 71, "PBEsol": 19}, "in_plane_intensity_km_per_mol": {"PBEsol": 440}, "bond_Å": {"r²SCAN+rVV10": 1.448, "rev-vdW-DF2": 1.453, "PBEsol": 1.444}, "force_constant_eV_per_Å2": 20.1}, {"assignment": "bend of NH on Al and Hf", "at": "N103", "share_percent": 46, "mixed_with": "symmetric N–C stretch of CH₃ on N (28%)", "modes": 1, "harmonic_per_cm": {"r²SCAN+rVV10": 947, "rev-vdW-DF2": 929, "PBEsol": 917}}, {"assignment": "twist of NH₂ on Al and Hf", "at": "N109", "share_percent": 51, "mixed_with": "wag of NH₂ on Al and Hf (34%)", "modes": 1, "harmonic_per_cm": {"r²SCAN+rVV10": 886, "rev-vdW-DF2": 888, "PBEsol": 868}, "harmonic_with_D_per_cm": 648}, {"assignment": "wag of NH₂ on Al and Hf", "at": "N109", "share_percent": 57, "mixed_with": "twist of NH₂ on Al and Hf (25%)", "modes": 1, "harmonic_per_cm": {"r²SCAN+rVV10": 843, "rev-vdW-DF2": 824, "PBEsol": 802}, "harmonic_with_D_per_cm": 622}, {"assignment": "Al–N stretch of NH on Al and Hf", "at": "N103", "share_percent": 55, "modes": 1, "harmonic_per_cm": {"r²SCAN+rVV10": 818, "rev-vdW-DF2": 797, "PBEsol": 784}, "bond_Å": {"r²SCAN+rVV10": 1.812, "rev-vdW-DF2": 1.824, "PBEsol": 1.825}, "force_constant_eV_per_Å2": 15.7}, {"assignment": "rock of NH₂ on Al", "at": "N112", "share_percent": 76, "modes": 1, "harmonic_per_cm": {"r²SCAN+rVV10": 769, "rev-vdW-DF2": 773, "PBEsol": 776}, "harmonic_with_D_per_cm": 600, "normal_intensity_km_per_mol": {"r²SCAN+rVV10": 1.4, "rev-vdW-DF2": 3.7, "PBEsol": 11}}, {"assignment": "Al–N stretch of NH₂ on Al", "at": "N97 N112", "modes": 2, "harmonic_per_cm": {"r²SCAN+rVV10": 740, "rev-vdW-DF2": 715, "PBEsol": 713}, "range_per_cm": [718, 743], "harmonic_with_D_per_cm": 717, "bond_Å": {"r²SCAN+rVV10": 1.826, "rev-vdW-DF2": 1.841, "PBEsol": 1.84}, "force_constant_eV_per_Å2": 15.6}, {"assignment": "bend of NH on Al and Hf", "at": "N103", "share_percent": 39, "mixed_with": "rock of NH₂ on Al (28%)", "modes": 1, "harmonic_per_cm": {"r²SCAN+rVV10": 699, "rev-vdW-DF2": 686, "PBEsol": 674}}, {"assignment": "Al–N stretch of NH₂ on Al and Hf", "at": "N109", "modes": 1, "harmonic_per_cm": {"r²SCAN+rVV10": 690, "rev-vdW-DF2": 666, "PBEsol": 665}, "bond_Å": {"r²SCAN+rVV10": 1.871, "rev-vdW-DF2": 1.884, "PBEsol": 1.882}, "force_constant_eV_per_Å2": 11.9}, {"assignment": "rock of NH₂ on Al", "at": "N97", "share_percent": 45, "mixed_with": "wag of NH₂ on Al (22%)", "coupling_percent": 5, "modes": 1, "harmonic_per_cm": {"r²SCAN+rVV10": 658, "rev-vdW-DF2": 647, "PBEsol": 641}, "normal_intensity_km_per_mol": {"r²SCAN+rVV10": 1.2, "rev-vdW-DF2": 0.1, "PBEsol": 0.4}}, {"assignment": "wag of NH₂ on Al", "at": "N112", "share_percent": 71, "coupling_percent": 4, "modes": 1, "harmonic_per_cm": {"r²SCAN+rVV10": 649, "rev-vdW-DF2": 660, "PBEsol": 656}, "harmonic_with_D_per_cm": 497, "normal_intensity_km_per_mol": {"r²SCAN+rVV10": 1.3, "rev-vdW-DF2": 1.4, "PBEsol": 2.3}}, {"assignment": "Hf–N stretch of N on two C and Hf", "at": "N165 N174", "share_percent": 33, "mixed_with": "rock of CH₃ on N (22%)", "modes": 2, "harmonic_per_cm": {"r²SCAN+rVV10": 530, "rev-vdW-DF2": 517, "PBEsol": 513}, "range_per_cm": [523, 531], "harmonic_with_D_per_cm": 467, "bond_Å": {"r²SCAN+rVV10": 2.06, "rev-vdW-DF2": 2.065, "PBEsol": 2.056}, "force_constant_eV_per_Å2": 15.5}, {"assignment": "torsion of CH₃ on N", "at": "C164 C166", "share_percent": 42, "mixed_with": "skeletal bend at Hf on five N (23%); rock of CH₃ on N (20%)", "coupling_percent": 12, "modes": 1, "harmonic_per_cm": {"r²SCAN+rVV10": 312, "rev-vdW-DF2": 301, "PBEsol": 297}}], "strongest_left_out_for_their_coupling": ["wag of NH₂ on Al", "skeletal bend at Al on four N", "rock of NH₂ on Al and Hf", "skeletal bend at N on two C and Hf", "Hf–N stretch of NH on Al and Hf", "torsion of NH₂ on Al"], "agreement": "rev-vdW-DF2's wavenumbers lie a mean 2.5% below r²SCAN+rVV10's, and it agrees on the order of 99 of 99 pairs of bands 20 to 200 cm⁻¹ apart. PBEsol's wavenumbers lie a mean 2.9% below r²SCAN+rVV10's, and it agrees on the order of 91 of 93 pairs of bands 20 to 200 cm⁻¹ apart."}, "difference_spectrum": {"about": "r²SCAN+rVV10's harmonic spectrum of the moving groups alone, after the step less before, for a field along the normal, with Gaussian lines 20 cm⁻¹ wide at half height. These are its largest peaks above 1030 cm⁻¹ that come from the bands given, each as the km/mol of one line of the same height. A band that only shifts makes a loss beside a gain, though one of the two can be too low or too weak to be listed. Gases aren't included. Nor are any groups that were held, whose intensities can change by as much or more, as an adsorbate screens or turns them.", "peaks": [{"per_cm": 3543, "mostly": "antisymmetric N–H stretch of hydrogen-bonded NH₂ on Al"}, {"per_cm": 3479, "mostly": "symmetric N–H stretch of weakly hydrogen-bonded NH₂ on Al"}, {"per_cm": 3081, "gain": 3.0, "mostly": "C–H stretch of CH₃ on N"}, {"per_cm": 3055, "gain": 2.4, "mostly": "antisymmetric C–H stretch of CH₃ on N"}, {"per_cm": 3015, "gain": 23, "mostly": "antisymmetric C–H stretch of CH₃ on N"}, {"per_cm": 2954, "gain": 82, "mostly": "C–H stretch of CH₃ on N"}, {"per_cm": 2917, "gain": 110, "mostly": "antisymmetric C–H stretch of CH₃ on N"}, {"per_cm": 1558, "mostly": "scissor of NH₂ on Al"}, {"per_cm": 1482, "gain": 6.2, "mostly": "antisymmetric deformation of CH₃ on N"}, {"per_cm": 1463, "gain": 4.8, "mostly": "antisymmetric deformation of CH₃ on N"}, {"per_cm": 1266, "gain": 9.2, "mostly": "rock of CH₃ on N"}, {"per_cm": 1163, "gain": 18, "mostly": "antisymmetric N–C stretch of CH₃ on N"}], "held_groups": "By PBEsol's forces in fields of ±0.1 V/Å, and with each bond as a local mode, the held bonds' stretches' summed normal intensity goes from 140 to 142 km/mol for 10 N–H."}, "notes_on_the_results": {"doubts": ["r²SCAN+rVV10's force constants after the step are noisy, as two that should be equal differ by 1.4 eV/Å²."]}, "run_times": ["r²SCAN+rVV10 relaxation in VASP, after a rough warm-up in PBEsol, 2 runs (144 to 171 atoms): 858 to 1,366 s each on 32 vCPUs (AMD EPYC).", "r²SCAN+rVV10 force constants and dipole derivatives by finite differences in VASP, after a rough warm-up in PBEsol, 16 runs (144 to 171 atoms): 1,285 to 9,287 s each on 32 vCPUs (AMD EPYC, Intel Xeon).", "r²SCAN+rVV10 forces in two fields along the normal in VASP, after a rough warm-up in PBEsol, 2 runs (144 to 171 atoms): 527 to 821 s each on 32 vCPUs (AMD EPYC, Intel Xeon).", "rev-vdW-DF2 relaxation in VASP, after a rough warm-up in PBEsol, 2 runs (144 to 171 atoms): 1,124 to 3,585 s each on 16 vCPUs (AMD EPYC).", "rev-vdW-DF2 force constants and dipole derivatives by finite differences in VASP, after a rough warm-up in PBEsol, 10 runs (144 to 171 atoms): 1,232 to 9,227 s each on 16 vCPUs (AMD EPYC, Intel Xeon).", "rev-vdW-DF2 forces in two fields along the normal in VASP, after a rough warm-up in PBEsol, 2 runs (144 to 171 atoms): 452 to 582 s each on 16 vCPUs (AMD EPYC, Intel Xeon).", "PBEsol relaxation in VASP, after a rough warm-up in PBEsol, 2 runs (144 to 171 atoms): 470 to 3,291 s each on 16 vCPUs (AMD EPYC, Intel Xeon).", "PBEsol force constants and dipole derivatives by finite differences in VASP, after a rough warm-up in PBEsol, 10 runs (144 to 171 atoms): 578 to 4,296 s each on 16 vCPUs (AMD EPYC, Intel Xeon).", "PBEsol Born charges by perturbation theory in VASP, after a rough warm-up in PBEsol, 2 runs (144 to 171 atoms): 2,312 to 14,018 s each on 16 vCPUs (AMD EPYC).", "PBEsol forces in two fields along the normal in VASP, after a rough warm-up in PBEsol, 2 runs (144 to 171 atoms): 374 to 515 s each on 16 vCPUs (AMD EPYC, Intel Xeon)."]}